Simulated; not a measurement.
{"formula": "C13H14N2O2S", "space_group": "P2_1", "property": "Bader charges", "method": {"name": "r²SCAN+rVV10, with Bader's analysis of the density", "program": "our DFT code", "known_error": "In our tests on over 100 crystals, our DFT code's and VASP's mean charges of an element differed by 0.01 e in the median, and by about 0.3 e at most, in perchlorates, where our DFT code's match a calculation with all the electrons."}, "notes": ["Sites are numbered by element in the order of the structure's list, and are given only where an element's atoms differ by 0.05 e or more.", "A Bader charge is not an oxidation state: in a salt it's usually smaller, and in an alloy it also counts how the atoms share the space.", "Our own script averages the atoms' charges, and gives any maximum of the density on a bond between two like atoms of a non-metal or metalloid to those atoms.", "The remaining notes are on the crystal's structure and ground state.", "In a crystal of molecules, the gap in r²SCAN+rVV10 was typically 35 to 45% narrower than by G₀W₀ in our tests."], "values": {"mean_charges_e": {"C": 0.05, "H": 0.08, "O": -1.38, "N": -0.85, "S": 2.6}, "charges_of_unlike_sites_e": {"C1": -0.23, "C2": -0.03, "C3": -0.15, "C4": -0.03, "C5": -0.02, "C6": 0.03, "C7": -0.01, "C8": -0.03, "C9": 0.34, "C10": -0.02, "C11": 0.5, "C12": 0.35, "C13": -0.02, "H1": 0.1, "H2": 0.07, "H3": 0.11, "H4": 0.09, "H5": 0.1, "H6": 0.08, "H7": 0.1, "H8": 0.03, "H9": 0.06, "H10": 0.03, "H11": 0.11, "H12": 0.12, "H13": 0.05, "H14": 0.12, "N1": -0.75, "N2": -0.95}, "mean_basin_volumes_Å3": {"C": 10.7, "H": 6.3, "O": 19.2, "N": 13.1, "S": 6.9}}, "structure": {"cell": {"a": 8.119, "b": 5.537, "c": 13.65, "beta": 102.09}, "sites": [["C", "2a", 0.0031, 0.0138, 0.3169], ["C", "2a", 0.0175, 0.2343, 0.3667], ["C", "2a", 0.0734, 0.0946, 0.1273], ["C", "2a", 0.1006, 0.7934, 0.577], ["C", "2a", 0.1281, 0.3549, 0.6784], ["C", "2a", 0.1568, 1, 0.0484], ["C", "2a", 0.2324, 0.6368, 0.5701], ["C", "2a", 0.2444, 0.417, 0.6214], ["C", "2a", 0.2529, 0.1377, 0.0029], ["C", "2a", 0.3595, 0.7054, 0.51], ["C", "2a", 0.4071, 0.8214, 0.8222], ["C", "2a", 0.4382, 0.1891, 0.884], ["C", "2a", 0.4896, 0.0423, 0.815], ["H", "2a", 0.0629, 0.5647, 0.8892], ["H", "2a", 0.0903, 0.9642, 0.5376], ["H", "2a", 0.0967, 0.2864, 0.1436], ["H", "2a", 0.1184, 0.3578, 0.3606], ["H", "2a", 0.1375, 0.1849, 0.7184], ["H", "2a", 0.138, 0.8114, 0.0283], ["H", "2a", 0.2787, 0.3263, 0.0217], ["H", "2a", 0.3361, 0.8859, 0.4785], ["H", "2a", 0.3476, 0.2948, 0.6179], ["H", "2a", 0.3572, 0.5804, 0.4476], ["H", "2a", 0.4143, 0.6581, 0.7802], ["H", "2a", 0.4238, 0.586, 0.2323], ["H", "2a", 0.4864, 0.6981, 0.5567], ["H", "2a", 0.4663, 0.374, 0.906], ["O", "2a", 0.1336, 0.6794, 0.2229], ["O", "2a", 0.3135, 0.032, 0.2891], ["N", "2a", 0.312, 0.8281, 0.8906], ["N", "2a", 0.3318, 0.0563, 0.9278], ["S", "2a", 0.1494, 0.9364, 0.2432]], "relaxed_in": "r²SCAN+rVV10", "starting_structure": "a measured one from the Crystallography Open Database"}, "ground_state": {"method": "r²SCAN+rVV10", "program": "our DFT code", "energy_above_hull_meV_per_atom": 246, "magnetic_order": "none"}, "notes_on_the_results": {"notes": ["The remaining notes are on the crystal's structure and ground state.", "Its volume ends 8% smaller than in the measured structure from which it began. The calculation leaves out thermal and zero-point expansion."]}, "run_times": {"this_property": ["Our DFT code, r²SCAN+rVV10 single point with Bader charges (64 atoms, 72 k-points): 75 s on 16 vCPUs (Intel Xeon)."]}}